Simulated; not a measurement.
{"series": "Capture at the (-2/-3) level of La_Zr in Hf₀.₅Zr₀.₅O₂ in hafnia's polar orthorhombic form, with Hf and Zr in alternate (001) planes, alone and with a neighbouring defect", "what_changes": "the neighbour", "about": "These values are gathered from the members' own records, and the series may have further members that aren't given here. A pair of members is compared in the methods that have both. The methods disagree on it if two put it in opposite orders, each by more than any stated margin, and it's otherwise too close to tell if one is within that margin. Signs are counted likewise. A percentage is null where the mean size is within the margin. Agreement between methods doesn't show that they're right.", "quantities": [{"quantity": "the level above the valence band, in eV", "methods_and_checks": ["DFT, in supercells of 120 to 224 sites, with the screened hybrid HSE06, r²SCAN with 1/ε∞ of exact exchange (DD-r²SCAN), the middle-range hybrid HISS and plain r²SCAN. Each has its own band edges and its own curves, along the line between the two charges' minima. A small v is a vacancy. HSE06's levels passed their lab check, missing 55 measured ones, mostly in Si, Ge and GaN, by 0.13 eV on average (10% of the gap), while HISS's and r²SCAN's failed it. HSE06's differences within a host missed by 0.14 eV, nearly their own mean size, its only three in oxides were about 0.4 eV too shallow, and no gate oxide or silicon nitride was checked."], "members": [{"member": "La_Zr–v_O", "note": "It lies on site 1 of O's 4 kinds (1 Hf and 2 Zr at a mean 2.11 Å in the crystal). -2 is never the stable charge.", "HSE06": 5.18, "DD-r²SCAN": 5.65, "HISS": 5.96, "r²SCAN": 4.39}, {"member": "C_O–La_Zr", "note": "-2 is never the stable charge. Its own record has further notes.", "HSE06": 3.75, "DD-r²SCAN": 4.23, "HISS": 4.53, "r²SCAN": 3.01}, {"member": "La_Zr–Ti_Hf", "note": "Its own record has further notes.", "HSE06": 5.31, "DD-r²SCAN": 5.62, "HISS": 5.9, "r²SCAN": 4.42}, {"member": "La_Zr–Sr_Hf", "note": "-2 is never the stable charge. Its own record has further notes.", "DD-r²SCAN": 1.46, "HISS": 1.55, "r²SCAN": 0.44}, {"member": "La_Zr–Ta_Hf", "note": "-2 is never the stable charge. -3 is never the stable charge. Its own record has further notes.", "HSE06": 5.15, "DD-r²SCAN": 5.53, "HISS": 5.86, "r²SCAN": 4.34}, {"member": "La_Zr–W_Hf", "HSE06": 4.97, "DD-r²SCAN": 5.43, "HISS": 5.83, "r²SCAN": 4.07}]}, {"quantity": "the mean of the two charges' relaxation energies, in eV", "methods_and_checks": ["DFT, in supercells of 120 to 224 sites, with the screened hybrid HSE06, r²SCAN with 1/ε∞ of exact exchange (DD-r²SCAN), the middle-range hybrid HISS and plain r²SCAN. Each has its own band edges and its own curves, along the line between the two charges' minima. A small v is a vacancy. These missed their lab check: 20 in HSE06, mostly in GaN, were too large by 0.17 eV on average (53% of their mean), as an offset and not a factor, though changes within a host were good to 28%."], "members": [{"member": "La_Zr–v_O", "note": "It lies on site 1 of O's 4 kinds (1 Hf and 2 Zr at a mean 2.11 Å in the crystal). -2 is never the stable charge.", "HSE06": 0.77, "DD-r²SCAN": 0.79, "HISS": 0.82, "r²SCAN": 0.69}, {"member": "C_O–La_Zr", "note": "-2 is never the stable charge. Its own record has further notes.", "HSE06": 0.94, "DD-r²SCAN": 0.97, "HISS": 1.01, "r²SCAN": 0.88}, {"member": "La_Zr–Ti_Hf", "note": "Its own record has further notes. HSE06's and r²SCAN's rest on an extended curve.", "HSE06": 0.89, "DD-r²SCAN": 0.95, "HISS": 1.06, "r²SCAN": 0.68}, {"member": "La_Zr–Sr_Hf", "note": "-2 is never the stable charge. Its own record has further notes. HSE06's, DD-r²SCAN's and r²SCAN's rest on an extended curve.", "HSE06": 1.44, "DD-r²SCAN": 1.51, "HISS": 1.6}, {"member": "La_Zr–Ta_Hf", "note": "-2 is never the stable charge. -3 is never the stable charge. Its own record has further notes. r²SCAN's rests on an extended curve.", "HSE06": 0.91, "DD-r²SCAN": 0.96, "r²SCAN": 0.84}, {"member": "La_Zr–W_Hf", "note": "HSE06's, DD-r²SCAN's, HISS's and r²SCAN's rest on an extended curve.", "HSE06": 1.15, "DD-r²SCAN": 1.19, "HISS": 1.21, "r²SCAN": 1.07}]}, {"quantity": "the classical barrier to capturing an electron, in eV, where the level is in the gap and the curves give one under 2.5", "methods_and_checks": ["DFT, in supercells of 120 to 224 sites, with the screened hybrid HSE06, r²SCAN with 1/ε∞ of exact exchange (DD-r²SCAN), the middle-range hybrid HISS and plain r²SCAN. Each has its own band edges and its own curves, along the line between the two charges' minima. A small v is a vacancy. These missed their lab check: half of 16 in HSE06 were 0.12 to 2.3 eV where the measured activation energy is under 0.09, so a high one doesn't show that the real capture is slow."], "members": [{"member": "La_Zr–v_O", "note": "It lies on site 1 of O's 4 kinds (1 Hf and 2 Zr at a mean 2.11 Å in the crystal). -2 is never the stable charge.", "HSE06": 0.03, "DD-r²SCAN": 0.0, "HISS": 0.02}, {"member": "C_O–La_Zr", "note": "-2 is never the stable charge. Its own record has further notes."}, {"member": "La_Zr–Ti_Hf", "note": "Its own record has further notes. r²SCAN's rests on an extended curve.", "HSE06": 0.09, "DD-r²SCAN": 0.01, "HISS": 0.05}, {"member": "La_Zr–Sr_Hf", "note": "-2 is never the stable charge. Its own record has further notes."}, {"member": "La_Zr–Ta_Hf", "note": "-2 is never the stable charge. -3 is never the stable charge. Its own record has further notes.", "HSE06": 0.06, "DD-r²SCAN": 0.01, "HISS": 0.03}, {"member": "La_Zr–W_Hf", "note": "HSE06's, DD-r²SCAN's and HISS's rest on an extended curve.", "HSE06": 0.05, "DD-r²SCAN": 0.01, "HISS": 0.06}]}, {"quantity": "the classical barrier to capturing a hole, in eV, where the level is in the gap and the curves give one under 2.5", "methods_and_checks": ["DFT, in supercells of 120 to 224 sites, with the screened hybrid HSE06, r²SCAN with 1/ε∞ of exact exchange (DD-r²SCAN), the middle-range hybrid HISS and plain r²SCAN. Each has its own band edges and its own curves, along the line between the two charges' minima. A small v is a vacancy. These missed their lab check: half of 16 in HSE06 were 0.12 to 2.3 eV where the measured activation energy is under 0.09, so a high one doesn't show that the real capture is slow."], "members": [{"member": "La_Zr–v_O", "note": "It lies on site 1 of O's 4 kinds (1 Hf and 2 Zr at a mean 2.11 Å in the crystal). -2 is never the stable charge. HSE06's is over 2.5."}, {"member": "C_O–La_Zr", "note": "-2 is never the stable charge. Its own record has further notes. r²SCAN's rests on an extended curve."}, {"member": "La_Zr–Ti_Hf", "note": "Its own record has further notes. HSE06's is over 2.5."}, {"member": "La_Zr–Sr_Hf", "note": "-2 is never the stable charge. Its own record has further notes. HSE06's, DD-r²SCAN's, HISS's and r²SCAN's rest on an extended curve.", "HSE06": 0.01, "DD-r²SCAN": 0.0, "HISS": 0.0, "r²SCAN": 0.06}, {"member": "La_Zr–Ta_Hf", "note": "-2 is never the stable charge. -3 is never the stable charge. Its own record has further notes. HSE06's is over 2.5."}, {"member": "La_Zr–W_Hf", "note": "HSE06's is over 2.5."}]}]}